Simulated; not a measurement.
{"formula": "CsRb2Bi2Cl9", "space_group": "P-3m1", "property": "relaxed structure and formation energy", "method": {"name": "r²SCAN+rVV10", "program": "dft"}, "notes": ["The values with spin–orbit coupling rest on a further run, with no atom moved. All the others leave it out. In our tests on four compounds of Pb, formation energies lay 0.12 eV per atom below measured enthalpies on average without the coupling, and 0.03 below with it.", "The hull is built from a list of measured and predicted phases of these elements, in the same method. Most of those were relaxed by a learned potential and then loosely by DFT, which in a few left the potential's cell as it was.", "Without spin–orbit coupling, which lowers free atoms of Tl, Pb, Bi and Po, the cohesive energy is too high.", "A label such as Cl1 counts that element's sites, in the structure's order.", "The formation energy is relative to bcc Cs, bcc Rb, rhombohedral Bi and Cl₂ molecules.", "Our list of phases has no other structure of this formula, so none was compared.", "Without spin–orbit coupling, the gap in r²SCAN+rVV10 of a compound of Pb, Bi or Po can be far wider than the real one, as it is in PbTe and Bi₂Te₃.", "With spin–orbit coupling a gap in r²SCAN+rVV10 is usually too narrow, so it needn't be nearer the real one than the gap without."], "structure": {"cell": {"a": 7.484, "c": 9.303}, "sites": [["Cs", "1a", 0, 0, 0], ["Rb", "2d", "1/3", "2/3", 0.3477], ["Bi", "2d", "1/3", "2/3", 0.8065], ["Cl", "3e", 0.5, 0, 0], ["Cl", "6i", 0.166, 0.834, 0.6563]], "relaxed_in": "r²SCAN+rVV10", "before_relaxation": {"source": "a calculated one, made by putting other elements into a structure from the Materials Project or the Crystallography Open Database and relaxing it with the learned potential PET-OMat", "space_group": "P321", "cell": {"a": 7.867, "c": 9.646}, "sites": [["Cs", "1a", 0, 0, 0], ["Rb", "2d", "1/3", "2/3", 0.3662], ["Bi", "2d", "1/3", "2/3", 0.8247], ["Cl", "3e", 0.4424, 0, 0], ["Cl", "6g", 0.121, 0.7646, 0.6721]]}}, "values": {"formation_energy_eV_per_atom": -1.746, "energy_above_hull_meV_per_atom": 26, "cohesive_energy_eV_per_atom": 3.13, "band_gap_eV": 3.36, "gap_is_direct": true, "least_direct_gap_eV": 3.36, "density_g_per_cm3": 3.83, "volume_Å3_per_atom": 32.23, "magnetic_order": "none", "formation_energy_with_spin_orbit_eV_per_atom": -1.687, "band_gap_with_spin_orbit_eV": 2.26, "least_direct_gap_with_spin_orbit_eV": 2.41, "dimensions_of_bonding": 3, "is_polar": false, "nearest_neighbours_Å": {"Bi–Cl": 2.58, "Rb–Cl": 3.6, "Cs–Cl": 3.74}, "neighbours": {"Cs": "12 Cl (6 at 3.74 and 6 at 3.85 Å) [CsCl₁₂ cuboctahedron]", "Rb": "12 Cl (3 at 3.60, 6 at 3.74 and 3 at 3.89 Å) [RbCl₁₂ cuboctahedron]", "Bi": "6 Cl (3 at 2.58 and 3 at 2.81 Å) [BiCl₆ octahedron, angles 83 to 93°]", "Cl1": "2 Bi at 2.81 Å (180° apart), 2 Cs at 3.74 Å and 2 Rb at 3.89 Å", "Cl2": "1 Bi at 2.58 Å, 3 Rb (1 at 3.60 and 2 at 3.74 Å) and 1 Cs at 3.85 Å"}, "lowest_mixture_of_other_formulas": [{"formula": "Rb2BiCl5", "space_group": "Pnma", "share_of_atoms": 0.571, "formation_energy_eV_per_atom": -1.843, "structure_is_from": "Alexandria"}, {"formula": "Cs3Bi2Cl9", "space_group": "Pnma", "share_of_atoms": 0.25, "formation_energy_eV_per_atom": -1.798, "structure_is_from": "the Materials Project"}, {"formula": "CsBi2Cl7", "space_group": "Pnma", "share_of_atoms": 0.179, "formation_energy_eV_per_atom": -1.507, "structure_is_by_analogy": true}], "energy_above_that_mixture_meV_per_atom": 26}, "notes_on_the_results": {"notes": ["DFT reaches this structure both by itself and after a learned potential has taken the relaxation's first steps. No distortion of lower symmetry was looked for, except any that an order of spins or orbitals brings, so the crystal may be unstable against one.", "The crystal's relaxation began in space group P321 with 14 atoms in the primitive cell, and ended within 0.03 Å of the higher symmetry of space group P-3m1.", "Through its 6 Cl, Bi shares corners with 3 Bi (Bi–Cl–Bi 180°). That count leaves out Cs and Rb.", "No moments survive from a start with parallel spins.", "The band gap is direct, at Γ."], "on_the_method": {"known_error": "On compounds with a large volume per atom in our tests, it missed measured formation enthalpies by 0.06 eV per atom and volumes by 1.7% on average. Its competing phases and elements may have used any of our builds. Put on one zero, their energies agreed within 0.13 meV per atom in nine of ten, but about one magnetic run in fifty ended in another state."}}, "run_times": {"relaxation_and_ground_state": ["The learned potential PET-MAD, first guess at the structure, which DFT may not use (14 atoms): 15 s on 4 vCPUs (AMD EPYC).", "r²SCAN+rVV10 single point, 3 runs (14 atoms, 18 k-points): from 15 s to 33 s (spin-polarised) on 4 vCPUs (Intel Xeon), summing to 80 s.", "r²SCAN+rVV10 relaxation, 4 runs (14 atoms, 18 k-points): from 24 s (3 steps) to 44 s (8 steps) on 4 vCPUs (Intel Xeon), summing to 2.4 min.", "r²SCAN+rVV10 relaxation (14 atoms, 100 k-points, 2 steps): 16 s on 16 vCPUs (Intel Xeon).", "r²SCAN+rVV10 single point with band energies (14 atoms, 18 k-points, bands at 24 k-points): 5 s on 16 vCPUs (AMD EPYC).", "r²SCAN+rVV10 single point with band energies (14 atoms, 18 k-points, bands at 14 k-points): 25 s on 4 vCPUs (Intel Xeon).", "r²SCAN+rVV10+SOC single point with band energies, 2 runs (14 atoms, 18 k-points): 15 s (with a search for the band edges over many further k-points) and 17 s (bands at 9 k-points) on 16 vCPUs (Intel Xeon).", "Together these used 32 vCPU-minutes."]}}